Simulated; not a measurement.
{"formula": "La3(TeO6)(BO3)", "space_group": "P6_3", "property": "Seebeck coefficient against doping and temperature", "of": {"carriers": "holes"}, "method": {"name": "Boltzmann equation at a constant relaxation time, on HSE06's bands with spin–orbit coupling, as our own script fitted them to its levels and r²SCAN's", "program": "The DFT code and BoltzTraP2 26.3.1", "known_error": "In our only tests with gaps over 1 eV in r²SCAN, on three oxides and TiCoSb, whose gaps reach 2.2 eV, it fell short of all 14 measured coefficients, typically by a third."}, "notes": ["BoltzTraP2 interpolated the bands from 26 k-points that symmetry leaves distinct, and misses further points near the edges by about 4 meV.", "Each mass is that of one parabolic band with as many holes and the same conductivity or Seebeck coefficient.", "The values without an axis are for grains of all orientations side by side.", "While one sign of carrier conducts, the coefficient depends on how the relaxation time changes with energy, and not on its length. The second set of values has scattering in proportion to the density of states, which in doped crystals missed measurements by more, nearly always falling short, and sometimes had the wrong sign.", "Doping only moves the Fermi level in the static crystal's bands, which is crude at 10²¹ per cm³. Phonon drag and polarons are left out, and whether the crystal can be so doped or so heated isn't calculated.", "The remaining notes are on the crystal's structure and ground state.", "The gap in r²SCAN is typically 20 to 30% too narrow, by our tests."], "caution": "Some of these results are doubtful; see the notes after them.", "values": {"net_doping_per_cm3": [1e+18, 1e+19, 1e+20, 1e+21], "seebeck_coefficient_microvolt_per_K": {"300 K": [781, 583, 384, 190], "600 K": [860, 662, 464, 268], "900 K": [889, 691, 492, 294]}, "seebeck_coefficient_with_scattering_by_density_of_states_microvolt_per_K": {"300 K": [769, 570, 373, 186], "600 K": [879, 681, 483, 290], "900 K": [907, 708, 510, 312]}, "seebeck_coefficient_by_axis_microvolt_per_K": {"a": {"300 K": [770, 571, 373, 176], "600 K": [858, 659, 461, 267], "900 K": [893, 695, 496, 299]}, "c": {"300 K": [789, 591, 393, 200], "600 K": [862, 663, 465, 268], "900 K": [886, 688, 490, 291]}}, "conductivity_over_relaxation_time_1e18_per_ohm_m_s": {"300 K": [0.0012, 0.012, 0.12, 1.1], "600 K": [0.00087, 0.0087, 0.086, 0.83], "900 K": [0.00077, 0.0076, 0.076, 0.75]}, "conductivity_over_relaxation_time_by_axis_1e18_per_ohm_m_s": {"a": {"300 K": [0.00075, 0.0075, 0.074, 0.64], "600 K": [0.00051, 0.0051, 0.05, 0.48], "900 K": [0.00045, 0.0045, 0.045, 0.44]}, "c": {"300 K": [0.0021, 0.021, 0.21, 1.9], "600 K": [0.0016, 0.016, 0.16, 1.5], "900 K": [0.0014, 0.014, 0.14, 1.4]}}, "fermi_level_below_the_valence_band_top_eV": {"300 K": [-0.19, -0.13, -0.07, -0.01], "600 K": [-0.42, -0.3, -0.19, -0.06], "900 K": [-0.67, -0.49, -0.31, -0.13]}, "conductivity_mass_in_electron_masses": {"300 K": [24, 24, 24, 27], "600 K": [32, 32, 33, 34], "900 K": [37, 37, 37, 38]}, "seebeck_mass_in_electron_masses": {"300 K": [9.3, 9.3, 9.2, 8.8], "600 K": [8.5, 8.5, 8.5, 8.5], "900 K": [7.1, 7.1, 7.1, 7.0]}, "highest_power_factor_over_relaxation_time_1e10_W_per_m_K2_s": {"300 K": 3.8, "600 K": 6.0, "900 K": 6.5}, "doping_at_that_power_factor_per_cm3": {"300 K": 1e+21, "600 K": 1e+21, "900 K": 1e+21}, "seebeck_coefficient_at_that_power_factor_microvolt_per_K": {"300 K": 190, "600 K": 268, "900 K": 294}, "gap_of_these_bands_eV": 5.49}, "structure": {"cell": {"a": 8.929, "c": 5.685}, "sites": [["La", "6c", 0.0729, 0.3523, 0], ["B", "2a", 0, 0, 0.334], ["Te", "2b", "1/3", "2/3", 0.4588], ["O", "6c", 0.0393, 0.1697, 0.3414], ["O", "6c", 0.1365, 0.605, 0.25], ["O", "6c", 0.2236, 0.7579, 0.6541]], "relaxed_in": "r²SCAN", "starting_structure": "a guess, made by putting other elements into another crystal's structure, and relaxing or resizing it with learned potentials"}, "ground_state": {"method": "r²SCAN", "program": "dft", "energy_above_hull_meV_per_atom": 0, "magnetic_order": "none"}, "notes_on_the_results": {"notes": ["The holes are so heavy that they may hop rather than move in bands, which the calculation assumes.", "The bands are r²SCAN's, corrected by a fit to HSE06's own levels at 34 k-points. Near the edges the fit misses a point that is left out of it by about 2 meV, on average.", "The bands have a gap of 5.49 eV, against a gap of 4.32 eV in r²SCAN with spin–orbit coupling. HSE06 places f bands only roughly, so these results would be unreliable if the narrow f bands of La lay near a band edge, which this calculation doesn't tell.", "Within 0.3 eV of their top, the valence bands have maxima at K (one valley, in one spin–orbit branch), at a point near k = (0, 0, 0.25) (2 valleys, in one spin–orbit branch, 0.01 eV lower), at M (one valley, in one spin–orbit branch, 0.02 eV lower), at K (2 valleys, in one spin–orbit branch, 0.04 eV lower) and further off at other points. Here k is in the reciprocal axes of the conventional cell. Valleys with a barrier of under 15 meV between them count as one. Where the coupling parts the spins, a valley that is named for a point may lie beside it.", "The highest power factor is sought among the dopings of 10¹⁷ to 10²¹ per cm³ that give the coefficient the carriers' own sign, and leave the Fermi level within 0.5 eV of the gap. At 300, 600 and 900 K it is still rising at one of those limits."]}, "run_times": {"this_property": ["r²SCAN+SOC single point with band energies, 4 runs (28 atoms, 36 k-points): from 30 s (bands at 4 k-points) to 94 s (bands at 47 k-points) on 16 vCPUs (Intel Xeon), summing to 4.1 min.", "Gaussian-process model of a hybrid's correction to the bands, 3 runs: 1 to 2 s each on 4 vCPUs (AMD EPYC), summing to 4 s.", "HSE06+SOC single point with band energies, 4 runs (28 atoms, 12 k-points, light settings): from 5.2 min to 12 min (both of those: bands at 6 k-points) on 32 vCPUs (Intel Xeon), summing to 37 min.", "BoltzTraP2, band interpolation and Boltzmann transport (28 atoms, 44 bands, 26 irreducible k-points): 10 s on 4 vCPUs (AMD EPYC).", "BoltzTraP2, band interpolation and search for valleys (28 atoms, 44 bands, 26 irreducible k-points): 2 s on 4 vCPUs (AMD EPYC).", "Together these used 21 vCPU-hours."]}}